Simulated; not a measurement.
{"formula": "Ca2PdGa7", "space_group": "P-4m2", "property": "plasma frequency and Fermi velocity", "method": {"name": "r²SCAN", "program": "The DFT code and BoltzTraP2 26.3.1", "known_error": "In our tests on 28 metals, its plasma frequencies missed the measured ones by 13% in the median and were mostly too high, most of all in the magnets Fe and FeSn, at 1.7 and 2.6 times the measured."}, "notes": ["BoltzTraP2 interpolated the bands from 693 irreducible k-points. The sums over the Fermi surface are at 300 K, without spin–orbit coupling. The plasma frequency is Drude's, unscreened. All electrons are taken to have one mean free path λ, which isn't calculated. Correlations that make electrons heavier are left out."], "structure": {"cell": {"a": 4.217, "c": 10.858}, "sites": [["Ca", "2g", 0, 0.5, 0.2426], ["Pd", "1a", 0, 0, 0], ["Ga", "1b", 0.5, 0.5, 0], ["Ga", "1c", 0.5, 0.5, 0.5], ["Ga", "1d", 0, 0, 0.5], ["Ga", "2g", 0, 0.5, 0.6399], ["Ga", "2g", 0, 0.5, 0.868]], "relaxed_in": "r²SCAN", "starting_structure": "a calculated one from the Alexandria database"}, "values": {"plasma_frequency_eV": 5.0, "rms_fermi_velocity_1e5_m_per_s": 8.25, "resistivity_times_mean_free_path_1e-16_ohm_m2": 17.1, "lowest_plasma_frequency_eV": 3.31, "highest_plasma_frequency_eV": 5.66, "resistivity_times_mean_free_path_along_best_axis_1e-16_ohm_m2": 13.6, "resistivity_times_mean_free_path_along_worst_axis_1e-16_ohm_m2": 34.3}, "ground_state": {"method": "r²SCAN", "program": "dft", "energy_above_hull_meV_per_atom": 18, "magnetic_order": "none"}, "notes_on_the_results": {"notes": ["The plasma frequency is 5.66 eV in the ab plane and 3.31 along c, with a root mean square of 5.00. On their own k-mesh, these sums have 0.27 states per eV and atom at the Fermi level.", "The resistivity times λ is 13.6 × 10⁻¹⁶ Ω m² in the ab plane and 34.3 along c, with a harmonic mean of 17.1."]}, "run_times": {"this_property": ["r²SCAN single point with band energies (10 atoms, 256 k-points, bands at 50 k-points): 30 s on 4 vCPUs (AMD EPYC).", "r²SCAN single point with band energies, 6 runs (10 atoms, 256 k-points): from 15 s (bands at 115 k-points) to 34 s (bands at 320 k-points) on 16 vCPUs (AMD EPYC), summing to 2.5 min.", "BoltzTraP2, band interpolation and Boltzmann transport, 4 runs (10 atoms, 5 bands): from 7 s (50 irreducible k-points) to 11 s (693 irreducible k-points) on 4 vCPUs (AMD EPYC), summing to 36 s.", "Together these used 45 vCPU-minutes."]}}